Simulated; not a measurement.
{"formula": "Pr2MoO6", "space_group": "I4_1/acd", "property": "refractive index and optical absorption", "method": {"name": "r²SCAN by independent particles, moved to HSE06's gap, without excitons, local fields, phonons or spin–orbit coupling", "program": "our DFT code"}, "notes": ["The 4f electrons of Pr are held in the core, so every transition from or to them is missing, and the real crystal can absorb light below these onsets.", "The onsets share the error of HSE06's gap. In our tests on 25 oxides of early transition metals to which it gave 2 to 4 eV, HSE06 missed the measured gap, mostly an edge of absorption, by 0.4 eV on average, and was usually too wide.", "The remaining notes are on the crystal's structure and ground state.", "Pr is calculated as trivalent, with its 4f electrons held in the core, so their moment and levels are left out. Its PAW file is pslibrary's, regenerated with an added f projector that was set by agreement with VASP.", "Pr's filled 4f level can really lie above the anions' bands, and narrow the gap greatly.", "The gap in r²SCAN is usually too narrow, unless a real 4f level lies inside it."], "structure": {"origin_choice": 2, "cell": {"a": 5.75, "c": 31.882}, "sites": [["Pr", "16d", 0, 0.25, 0.0383], ["Mo", "8a", 0, 0.25, 0.375], ["O", "16e", 0.2441, 0, 0.25], ["O", "32g", 0.1674, 0.0799, 0.8394]], "relaxed_in": "r²SCAN", "starting_structure": "a measured one from the Crystallography Open Database"}, "values": {"refractive_index_at_long_wavelengths": 2.09, "electronic_permittivity": 4.38, "refractive_index_at_589_nm": 2.15, "refractive_index_at_589_nm_by_polarisation": {"across c": 2.12, "along c": 2.19}, "birefringence_at_long_wavelengths": 0.062, "birefringence_at_589_nm": 0.071, "abbe_number": 27, "onset_of_direct_absorption_at_1_per_μm_eV": 4.02, "onset_above_band_gap_eV": 0.14, "onset_of_direct_absorption_at_10_per_μm_eV": 4.85, "direct_absorption_at_589_nm_per_μm": 0, "efficiency_of_an_ideal_solar_cell_0.5_μm_thick_by_direct_absorption_percent": 0.0}, "ground_state": {"method": "r²SCAN", "program": "our DFT code", "energy_above_hull_meV_per_atom": 0, "magnetic_order_without_4f_moments": "none"}, "notes_on_the_results": {"notes": ["Every transition is moved up by 0.96 eV, which makes the least direct gap 4.02 eV, as in HSE06. The band gap in HSE06 is 3.89 eV, and without phonons nothing is absorbed between the two.", "The transition across r²SCAN's least direct gap, at Γ, is forbidden or nearly so: its Kane energy 2|p|²/m is under 0.01 eV. The first transition at that point whose mean Kane energy is 1 eV or more lies 1.53 eV higher.", "The polarisations' onsets lie close together: their spread, from where one reaches 1 per μm to where all do, is 0.01 eV.", "Up to 11 eV, the mean ε₂, smoothed, has peaks of 4.0 at 5.8 eV, 4.4 at 6.4 eV and 8.0 at 9.3 eV.", "The remaining notes are on the crystal's structure and ground state.", "The crystal's relaxation began in space group I-4c2 with 36 atoms in the primitive cell, and ended within 0.03 Å of the higher symmetry of space group I4_1/acd."], "on_the_method": {"known_error": "We have no test with 4f electrons held in the core, and in our tests on 54 other crystals with direct gaps over 1.2 eV, it missed the refractive index measured below the gap by 3% on average."}}, "run_times": {"this_property": ["Our DFT code, HSE06 single point with band energies (36 atoms, 25 k-points, bands at 6 k-points): 9.9 min on 16 vCPUs (AMD EPYC).", "Our DFT code, r²SCAN single point with independent-particle optics, 2 runs (36 atoms, 49 k-points): 70 s (1 k-point for the optics, 118 empty bands) and 26 min (171 empty bands) on 4 vCPUs (AMD EPYC).", "Together these used 4.5 vCPU-hours."]}}